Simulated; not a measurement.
{"formula": "Cs2TiCu2Po4", "space_group": "C222", "property": "relaxed structure and formation energy", "method": {"name": "r²SCAN+rVV10", "program": "our DFT code", "known_error": "On compounds with a large volume per atom in our tests, it missed measured formation enthalpies by 0.06 eV per atom and volumes by 1.7% on average."}, "notes": ["A learned potential took the relaxation's first steps, and DFT finished it. No distortion of lower symmetry was looked for, except any that an order of spins or orbitals brings, so the crystal may be unstable against one.", "The values with spin–orbit coupling rest on a further run, with no atom moved. All the others leave it out. In our tests on six compounds, our DFT code and VASP differed by 0.01 eV per atom on average in the coupling's effect on the formation energy.", "The hull is built from a list of measured and predicted phases of these elements, in the same method. Most of those were relaxed by a learned potential and then loosely by DFT, which in a few left the potential's cell as it was.", "In our tests the cohesive energies of 22 transition metals missed by 0.4 eV per atom on average, and a compound carries its elements' errors in proportion.", "Without spin–orbit coupling, which lowers free atoms of Tl, Pb, Bi and Po, the cohesive energy is too high.", "The density takes Po's mass number as 209.", "A label such as Cu1 counts that element's sites, in the structure's order.", "Our list of phases has no other structure of this formula, so none was compared.", "Nearly all the compounds of Po from which the hull is built are copies of like elements' compounds, so a missing competing phase is likelier than usual.", "Polonium has no stable isotope, so this crystal is radioactive.", "With spin–orbit coupling a gap in r²SCAN+rVV10 is usually too narrow, so it needn't be nearer the real one than the gap without."], "caution": "Some of these results are doubtful; see the notes after them.", "structure": {"cell": {"a": 6.294, "b": 15.478, "c": 6.293}, "sites": [["Cs", "4k", 0.25, 0.25, 0.7487], ["Ti", "2a", 0, 0, 0], ["Cu", "2b", 0, 0.5, 0], ["Cu", "2d", 0, 0, 0.5], ["Po", "8l", 0.2515, 0.0983, 0.251]], "relaxed_in": "r²SCAN+rVV10", "before_relaxation": {"source": "a guess, made by putting other elements into another crystal's structure, with its cell estimated from like compounds, by learned potentials and a fit to DFT's volumes", "space_group": "C222", "cell": {"a": 6.357, "b": 15.564, "c": 6.359}, "sites": [["Cs", "4k", 0.25, 0.25, 0.7487], ["Ti", "2a", 0, 0, 0], ["Cu", "2b", 0, 0.5, 0], ["Cu", "2d", 0, 0, 0.5], ["Po", "8l", 0.2498, 0.098, 0.2495]]}}, "values": {"formation_energy_eV_per_atom": -0.624, "energy_above_hull_meV_per_atom": 0, "cohesive_energy_eV_per_atom": 3.35, "band_gap_eV": 0.93, "gap_is_direct": false, "least_direct_gap_eV": 1.19, "density_g_per_cm3": 6.92, "volume_Å3_per_atom": 34.06, "magnetic_order": "none", "formation_energy_with_spin_orbit_eV_per_atom": -0.542, "band_gap_with_spin_orbit_eV": 0.81, "least_direct_gap_with_spin_orbit_eV": 1.08, "dimensions_of_bonding": 3, "is_polar": false, "nearest_neighbours_Å": {"Cu–Po": 2.69, "Ti–Po": 2.71, "Cs–Po": 3.91}, "neighbours": {"Cs": "8 Po at 3.91 to 3.94 Å, 4 Cs (2 at 4.44 and 2 at 4.46 Å), 4 Cu (2 at 4.46 and 2 at 4.47 Å) and 2 Ti at 4.47 Å", "Ti": "4 Po at 2.71 Å and 4 Cu at 3.15 Å", "Cu1": "4 Po at 2.69 Å and 2 Ti at 3.15 Å", "Cu2": "4 Po at 2.70 Å and 2 Ti at 3.15 Å", "Po": "2 Cu at 2.69 and 2.70 Å, 1 Ti at 2.71 Å and 4 Cs at 3.91 to 3.94 Å"}, "lowest_mixture_of_other_formulas": [{"formula": "Cs2TiPo3", "space_group": "Cmcm", "share_of_atoms": 0.359, "formation_energy_eV_per_atom": -0.906, "structure_is_by_analogy": true}, {"formula": "Cs3Ti3Po11", "space_group": "P2_1/c", "share_of_atoms": 0.291, "formation_energy_eV_per_atom": -0.666, "structure_is_by_analogy": true}, {"formula": "Cu", "share_of_atoms": 0.222}, {"formula": "Cs2Po3", "space_group": "Pnma", "share_of_atoms": 0.128, "formation_energy_eV_per_atom": -0.822, "structure_is_by_analogy": true}], "energy_above_that_mixture_meV_per_atom": 0}, "notes_on_the_results": {"notes": ["The formation energy is relative to bcc Cs, ω-Ti (lower in r²SCAN+rVV10 than its usual form), fcc Cu and simple cubic Po.", "The relaxed crystal is itself among the listed phases, one built by analogy with a form of Cs₂Cu₂TiTe₄.", "No moments survive from a start with parallel spins.", "The band gap is indirect, from the zone-boundary point k = (0, 0, 0.5) to the zone-boundary point k = (0, 1, 0). The least direct gap lies at the zone-boundary point k = (0, 0, 0.5). Here k is in the reciprocal axes of the conventional cell.", "Spin–orbit coupling narrows the gap in r²SCAN+rVV10 little, if at all. In our tests on such compounds of Pb, Bi or Po, that gap was typically 20 to 30% narrower than HSE06's, which may itself be too wide."]}, "run_times": {"relaxation_and_ground_state": ["The learned potential PET-MAD, first guess at the structure, which DFT may not use (9 atoms): 14 s on 4 vCPUs (Intel Xeon).", "Our DFT code, r²SCAN+rVV10 single point, 3 runs (9 atoms): from 39 s (36 k-points) to 80 s (36 k-points, spin-polarised) on 4 vCPUs (Intel Xeon), summing to 3.1 min.", "Our DFT code, r²SCAN+rVV10 relaxation (9 atoms, 36 k-points, 9 steps): 4.6 min on 4 vCPUs (Intel Xeon).", "Our DFT code, r²SCAN+rVV10 single point with band energies (9 atoms, 72 k-points, bands at 97 k-points): 33 s on 16 vCPUs (Intel Xeon).", "Our DFT code, r²SCAN+rVV10 single point with band energies, 2 runs (9 atoms, 72 k-points): 81 s (bands at 17 k-points) and 84 s (bands at 15 k-points) on 4 vCPUs (Intel Xeon).", "Our DFT code, r²SCAN+rVV10+SOC single point with band energies, 2 runs (9 atoms, 36 k-points): 45 s (bands at 12 k-points) and 5.7 min (with a search for the band edges over many further k-points) on 16 vCPUs.", "Together these used 2.6 vCPU-hours."]}}